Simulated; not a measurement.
{"formula": "CsNH2", "space_group": "P1", "property": "Bader charges", "method": {"name": "r²SCAN, with Bader's analysis of the density", "program": "our DFT code", "known_error": "In our tests on over 100 crystals, our DFT code's and VASP's mean charges of an element differed by 0.01 e in the median, and by about 0.3 e at most, in perchlorates, where our DFT code's match a calculation with all the electrons."}, "notes": ["A Bader charge is not an oxidation state: in a salt it's usually smaller, and in an alloy it also counts how the atoms share the space.", "Our own script averages the atoms' charges, and gives any maximum of the density on a bond between two like atoms of a non-metal or metalloid to those atoms.", "The remaining notes are on the crystal's structure and ground state.", "The gap in r²SCAN is typically 20 to 30% too narrow, by our tests."], "caution": "The crystal's structure or ground state is in some doubt; see the notes after the results.", "structure": {"cell": {"a": 4.169, "b": 4.366, "c": 4.597, "alpha": 80.49, "beta": 68.07, "gamma": 77.4}, "sites": [["Cs", "1a", 0, 0, 0], ["N", "1a", 0.5701, 0.3892, 0.6337], ["H", "1a", 0.4358, 0.4841, 0.4837], ["H", "1a", 0.732, 0.5489, 0.5959]], "relaxed_in": "r²SCAN", "starting_structure": "a calculated one from the Open Quantum Materials Database"}, "values": {"mean_charges_e": {"Cs": 0.82, "N": -1.31, "H": 0.25}, "mean_basin_volumes_Å3": {"Cs": 39.9, "N": 22.3, "H": 6.4}}, "ground_state": {"method": "r²SCAN", "program": "our DFT code", "energy_above_hull_meV_per_atom": 10, "magnetic_order": "none"}, "notes_on_the_results": {"notes": ["The remaining notes are on the crystal's structure and ground state.", "Started from a learned potential's guess instead, DFT relaxes the crystal into another form, with space group Cm and 17.78 Å³ per atom, which is 5 meV per atom lower.", "The crystal lies 10 meV per atom above another structure of this formula, one built by analogy with a form of RbNH₂, in space group P2_1/m."]}, "run_times": {"this_property": ["Our DFT code, r²SCAN single point with Bader charges (4 atoms, 540 k-points): 25 s on 4 vCPUs (Intel Xeon)."]}}